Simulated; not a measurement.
{"formula": "Li4Tb3SbS8", "space_group": "R-3m", "property": "effective masses", "method": {"name": "r²SCAN without spin–orbit coupling or phonons, as the bare bands' conductivity masses, averaged over each edge's carriers at 300 K", "program": "Our DFT code and BoltzTraP2 26.3.1", "known_error": "We have no test with 4f electrons in the core, and in our tests against HSE06 with spin–orbit coupling, r²SCAN's mean masses were 8% off for the electrons of 12 semiconductors and 13% off for the holes of nine, which were mostly too light."}, "notes": ["A carrier's mass is the harmonic mean over directions.", "The distance to the next band is the least at one k-point, among the states within 0.1 eV of the edge.", "Spin–orbit coupling on its heavy atoms can change the masses markedly.", "Real 4f levels, which are left out, can lie within the gap, and then take the place of a band edge.", "The calculated cell is nearly 4 copies of a smaller one. That folds the bands, so the next band can be the same one, brought from another wavevector.", "The remaining notes are on the crystal's structure and ground state.", "Tb is calculated as trivalent, with its 4f electrons held in the core, so their moment and levels are left out. Its PAW file is pslibrary's, regenerated with an added f projector that was set by agreement with VASP.", "The gap in r²SCAN is typically 20 to 30% too narrow, by our tests.", "The ground state's values with spin–orbit coupling are our DFT code's without it, plus the changes that VASP finds in r²SCAN, since our DFT code can't add it with our PAW files that hold 4f electrons in the core."], "structure": {"cell": {"a": 7.845, "c": 18.529}, "sites": [["Li", "3a", 0, 0, 0], ["Li", "9e", 0.5, 0, 0], ["Tb", "9d", 0.5, 0, 0.5], ["Sb", "3b", 0, 0, 0.5], ["S", "6c", 0, 0, 0.2501], ["S", "18h", 0.1663, 0.8337, 0.5837]], "relaxed_in": "r²SCAN", "starting_structure": "a calculated one from the Alexandria database"}, "values": {"electron_mass_mₑ": 0.59, "electron_masses_by_direction_mₑ": {"in the ab plane": 0.56, "along c": 0.66}, "electron_density_of_states_mass_mₑ": 0.96, "effective_density_of_conduction_states_at_300_K_per_cm3": 2.4e+19, "distance_to_the_next_conduction_band_eV": 0.0, "hole_mass_mₑ": 0.63, "hole_masses_by_direction_mₑ": {"in the ab plane": 0.53, "along c": 1.0}, "hole_density_of_states_mass_mₑ": 1.9, "effective_density_of_valence_states_at_300_K_per_cm3": 6.7e+19, "distance_to_the_next_valence_band_eV": 1.13}, "ground_state": {"method": "r²SCAN", "program": "our DFT code", "energy_above_hull_meV_per_atom": 14, "magnetic_order_without_4f_moments": "none"}, "notes_on_the_results": {"notes": ["Two bands meet at the conduction bottom, to within 5 meV."]}, "run_times": {"this_property": ["Our DFT code, r²SCAN single point with band energies, 2 runs (16 atoms, 3×3×3 k-mesh): 16 s (bands at 28 k-points) and 16 s (bands at 24 k-points) on 4 vCPUs (Intel Xeon).", "Our DFT code, r²SCAN single point with band energies, 4 runs (16 atoms, 3×3×3 k-mesh): from 12 s (bands at 253 k-points) to 24 s (bands at 320 k-points) on 16 vCPUs (Intel Xeon), summing to 69 s.", "BoltzTraP2, band interpolation and Boltzmann transport (16 atoms, 4 bands, 431 irreducible k-points): 11 s on 4 vCPUs (AMD EPYC).", "Together these used 21 vCPU-minutes."]}}